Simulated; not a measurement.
{"formula": "Cs2ScPu3O12", "space_group": "C2/m", "property": "magnetic ground state among collinear orders", "method": {"name": "r²SCAN+U (U = 1 eV on Pu)", "program": "dft", "known_error": "Our tests don't give its error for the magnetic order of a compound of Np or Pu, and it can choose the wrong order, or give one to a crystal that really has none."}, "notes": ["The moments are spins alone, and a site's is that within a sphere whose radius is about 0.4 of its atom's shortest bond.", "A label such as Pu1 counts that element's sites, in the structure's order.", "The values with spin–orbit coupling rest on a further run, with no atom moved and the spins started along c. All the others leave it out. A small change in an actinide's spin doesn't show that the coupling matters little.", "The moments on plutonium are the spins alone, without the orbital moment, which opposes the spin and is usually as large or larger. The real moments on plutonium, and their order, may be quite different, or they may vanish.", "With spin–orbit coupling a gap in r²SCAN+U is usually too narrow, so it needn't be nearer the real one than the gap without.", "With a U, an order of the f orbitals can distort a crystal far more than it really does."], "caution": "Some of these results are doubtful; see the notes after them.", "values": {"magnetic_order": "antiferromagnetic", "kind_of_order_is_decided_in_this_method": true, "net_moment_μB_per_formula_unit": 0.0, "site_moments_μB": {"Pu1": [2.55, -2.55], "Pu2": [1.23, -1.23], "O4": [0.1, -0.1], "O2": [0.11, -0.11], "O3": [0.07, -0.07], "O1": [0.15, -0.15]}, "with_spin_orbit": {"sizes_of_spin_moments_μB": {"Pu": {"from": 1.14, "to": 2.42}, "O": 0.09}}, "without_it_on_the_same_k_points": {"sizes_of_spin_moments_μB": {"Pu": {"from": 1.23, "to": 2.55}, "O": 0.1}}, "list_of_orders": [{"order": "the ground state's order (spins opposed in none of the Pu1–Pu2 pairs at 3.94 Å, none of the Pu2–Pu2 pairs at 3.97 Å and all of the Pu1–Pu2 pairs at 6.40 Å)", "energy_meV_per_magnetic_atom": -1.2}, {"order": "parallel spins", "energy_meV_per_magnetic_atom": 0}, {"order": "spins opposed in half of the Pu1–Pu2 pairs at 3.94 Å, all of the Pu2–Pu2 pairs at 3.97 Å, half of the Pu1–Pu2 pairs at 6.40 Å and none of the Pu2–Pu2 pairs at 6.44 Å", "energy_meV_per_magnetic_atom": 2.2}]}, "structure": {"cell": {"a": 12.872, "b": 7.942, "c": 7.461, "beta": 121.93}, "sites": [["Cs", "4i", 0.3813, 0, 0.6461], ["Sc", "2a", 0, 0, 0], ["Pu", "2c", 0, 0, 0.5], ["Pu", "4e", 0.25, 0.25, 0], ["O", "4i", 0.0666, 0, 0.3288], ["O", "4i", 0.3148, 0, 0.0477], ["O", "8j", 0.1246, 0.1894, 0.0562], ["O", "8j", 0.1376, 0.2059, 0.6994]], "relaxed_in": "r²SCAN+U (U = 1 eV on Pu)", "starting_structure": "a calculated one from the Alexandria database"}, "ground_state": {"method": "r²SCAN+U", "program": "dft", "energy_above_hull_meV_per_atom": 62}, "notes_on_the_results": {"notes": ["By their coarse meshes of k-points, the list's energies can be several meV off.", "The crystal's relaxation began in space group R-3m with 18 atoms in the primitive cell, and didn't keep that symmetry.", "Spins are parallel out to 3.97 Å, and opposed in all of the Pu1–Pu2 pairs at 6.40 Å and in all of the Pu2–Pu2 pairs at 6.44 Å. The pairs that O bridges at over 140° are Pu–O–Pu at 3.97 Å (141°), all parallel.", "This is the lowest state found from 11 collinear starts. The list's distances and energies, per Pu, are from rougher runs with fewer k-points, on the structure relaxed from parallel spins. With the full k-points, and relaxed only where that promised a gain, this state lies 1.1 meV per Pu below parallel spins. Relaxing this order promised next to no gain, so its structure is the one to which the parallel start relaxed. The list leaves out further states, from +2.6 up.", "The electrons with a U may settle in several states, and this is the lowest that a search found in this cell. The orbitals with a U have less symmetry than the starting structure, and the atoms were free to follow. A run that starts from free atoms' orbitals, with high parallel spins, ends instead in a metal. That lies 7 meV per atom above the lowest state that a search of the orbitals finds, with both on a starting guess that a learned potential had relaxed and DFT hadn't.", "The ground state's band edges weren't searched for again with spin–orbit coupling, so its gap with that may be too wide."]}}